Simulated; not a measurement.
{"material": "PtTe on GaN(0001)", "family": "contacts to nitride semiconductors", "design": {"semiconductor": "GaN", "face": "(0001)", "contact": "PtTe"}, "name": "PtTe on GaN(0001)", "semiconductor": "GaN", "semiconductor_face": "(0001)", "contact": "PtTe", "contact_structure": "relaxed from COD 8104022", "contact_space_group": "R-3m", "spin": "none, so any magnetic order is left out", "terminating_element": null, "segregated_element": null, "method": "Periodic cells of alternating semiconductor and contact, each with two interfaces and its own orientation of the contact, which takes the strain. The learned potential PET-MAD chose each cell's endings and arrangement. Our DFT code then relaxed all but the semiconductor's middle in r²SCAN (PAW, 480 eV). A barrier joins r²SCAN's Fermi level to the bulk's HSE06 band edges through the electrostatic potential in that middle, with spin–orbit coupling in the valence edge. It is the named face's, and the interface energy is the mean of that face's and the opposite one's. The interface energy is against the bulk semiconductor and the strained contact, whose strain energy is the learned potential's, at the chemical potentials given, which are in the middle of any range that is left free, and against the pure element for any added atoms. That with no reservoir has each cell at the potentials that favour it least, of those that the two crystals allow. A relaxation has settled once its forces are under 0.12 eV/Å and the next step promises under 0.03 eV, or once they are under 0.35 eV/Å and two steps have gained under 0.03 eV.", "check_against_measurements": {"summary": "This method failed its comparison with measurements on such contacts. Against published electron barriers of 13 contacts on GaN and AlN, it was 1.16 eV off (root mean square), though studies of n-type and p-type layers differ by more than that among themselves. Within one study, the difference between two contacts was 1.00 eV off, which is worse than the 0.42 eV of predicting none. AlGaN₂, BN, most compounds and interface energies are unchecked. That comparison came before the search was made to favour stoichiometric faces, and a rerun of most of its cases was still worse than predicting none. The calculated gaps of GaN and AlN are 3.15 and 5.61 eV, against a measured 3.43 (Liu et al., MRS Proceedings) and 6.02 (Physical Review B 82, 075208, 2010). So these values are this method's, and aren't known to be a real contact's.", "properties": {}}, "notes": ["with one cell, the barrier is that of the arrangement found, and another search could give a different one", "on this polar face the barrier is rough, as the potential's slope in the semiconductor's middle is followed in a straight line to the face", "every interface is clean and at 0 K; the search lets the outer 3 to 4 Å of each crystal mix, which for a reactive metal can take up most or all of the contact, as that may be only 11 Å thick", "the search is short and can miss the lowest arrangement, and the barriers have no image lowering or band bending", "the k-mesh is shifted to leave out the zone's centre, so states at a band's very edge aren't sampled; a negative barrier means that the Fermi level lies in the band, and its size is rough", "VASP supplied the band edges' small steps from the k-mesh to the true extrema, and the spin–orbit shift", "in choosing the cells, any more or less N than a stoichiometric face has was priced at whichever end of the semiconductor's range of chemical potentials favours it least", "the search could add or remove outer atoms, so the element that meets the contact needn't be the one that usually ends this face"], "caution": "Some of these results are doubtful; see the notes after them.", "electron_barrier_eV": 0.22, "hole_barrier_eV": 2.93, "hse06_band_gap_eV": 3.15, "interface_energy_J_per_m2": 0.86, "interface_energy_with_no_reservoir_J_per_m2": 1.44, "values_are": "means over the cells", "cells_without_a_result": 0, "barrier_standard_error_eV": 0.27, "barrier_standard_error_is": "from the 0.27 eV by which such a contact's cells usually scatter", "chemical_potentials_against_the_elements_eV": {"Ga": -0.65, "N": -0.65, "Pt": -0.38, "Te": -0.38}, "cells": [{"contact_face": "(0001)", "contact_strains_percent": [6.1, 6.1], "area_angstrom2": 61.6, "formula": "Ga61N56Pt19Te16", "electron_barrier_eV": 0.22, "hole_barrier_eV": 2.93, "interface_energy_J_per_m2": 0.86, "rough_electron_barrier_at_the_opposite_face_eV": 1.46, "k_mesh": [4, 4, 1], "largest_force_eV_per_angstrom": 0.116, "relaxation_settled": true, "thickest_mixed_layer_angstrom": 0.0, "contact_atoms": 35, "contact_atoms_over_3.6_angstrom_from_the_semiconductors": 17, "structure_from_the_learned_potential": {"lattice_angstrom": [[-1.594, 8.284, 0.0], [-6.377, -5.523, 0.0], [0.151, 0.765, 36.267]], "species": ["Te", "Te", "Te", "Te", "Pt", "Pt", "Pt", "Pt", "Pt", "Pt", "Pt", "Pt", "Ga", "Ga", "Ga", "Ga", "Pt", "Ga", "N", "N", "N", "N", "N", "N", "N", "Ga", "Ga", "Ga", "Ga", "Ga", "Ga", "Ga", "N", "N", "N", "N", "N", "N", "N", "Ga", "Ga", "Ga", "Ga", "Ga", "Ga", "Ga", "N", "N", "N", "N", "N", "N", "N", "Ga", "Ga", "Ga", "Ga", "Ga", "Ga", "Ga", "N", "N", "N", "N", "N", "N", "N", "Ga", "Ga", "Ga", "Ga", "Ga", "Ga", "Ga", "N", "N", "N", "N", "N", "N", "N", "Ga", "Ga", "Ga", "Ga", "Ga", "Ga", "Ga", "N", "N", "N", "N", "N", "N", "N", "Ga", "Ga", "Ga", "Ga", "Ga", "Ga", "Ga", "N", "N", "N", "N", "N", "N", "N", "Ga", "Ga", "Ga", "Ga", "Ga", "Ga", "Ga", "N", "N", "N", "N", "N", "N", "Ga", "N", "Ga", "Ga", "Ga", "Ga", "Ga", "Ga", "Te", "Te", "Pt", "Te", "Pt", "Te", "Te", "Te", "Te", "Te", "Pt", "Pt", "Pt", "Pt", "Pt", "Pt", "Pt", "Pt", "Te", "Te", "Te", "Te"], "cartesian_positions_angstrom": [[-4.062, -0.628, -13.542], [-6.718, -3.357, -13.481], [-4.536, 3.625, -13.45], [-1.405, 6.626, -13.267], [-2.825, 1.624, -12.923], [-2.131, 4.257, -12.666], [-5.422, 1.292, -12.063], [-0.936, 0.106, -11.574], [-5.911, -1.502, -11.719], [-2.968, -1.986, -11.535], [-6.35, 4.092, -11.491], [-3.104, 1.799, -10.235], [-4.381, -0.405, -10.093], [-0.437, 2.158, -10.066], [-4.324, 4.257, -9.991], [-6.625, 2.055, -10.077], [-1.804, 4.505, -10.11], [-2.926, 6.789, -9.814], [-4.732, -0.866, -8.184], [-6.406, -3.645, -8.138], [-6.415, 1.869, -8.161], [-4.759, 4.567, -8.078], [-3.18, 1.832, -8.089], [-1.572, -0.976, -7.983], [-1.607, 4.603, -8.018], [-4.771, -2.741, -7.577], [-6.366, 0.002, -7.532], [-4.785, 2.732, -7.468], [-3.159, 0.008, -7.446], [-0.008, 0.044, -7.45], [-1.611, 2.766, -7.428], [-3.196, 5.469, -7.34], [-4.781, -2.75, -5.574], [-6.369, 0.004, -5.55], [-3.183, 0.003, -5.5], [-4.789, 2.75, -5.516], [0.008, 0.012, -5.509], [-1.594, 2.759, -5.484], [-3.192, 5.514, -5.429], [-6.361, -3.667, -4.873], [-1.576, 4.601, -4.859], [-4.782, -0.923, -4.883], [-6.377, 1.832, -4.87], [-1.589, -0.911, -4.858], [-3.19, 1.842, -4.86], [-4.806, 4.596, -4.868], [-6.377, -3.682, -2.917], [-1.594, 4.602, -2.917], [-4.783, -0.92, -2.917], [-6.377, 1.841, -2.917], [-1.594, -0.92, -2.917], [-3.188, 1.841, -2.917], [-4.783, 4.602, -2.917], [-4.783, -2.761, -2.277], [-6.377, 0.0, -2.277], [-3.188, 0.0, -2.277], [-4.783, 2.761, -2.277], [0.0, 0.0, -2.277], [-1.594, 2.761, -2.277], [-3.188, 5.522, -2.277], [-4.783, -2.761, -0.32], [-6.377, 0.0, -0.32], [-3.188, 0.0, -0.32], [-4.783, 2.761, -0.32], [0.0, 0.0, -0.32], [-1.594, 2.761, -0.32], [-3.188, 5.522, -0.32], [-6.377, -3.682, 0.32], [-1.594, 4.602, 0.32], [-4.783, -0.92, 0.32], [-6.377, 1.841, 0.32], [-1.594, -0.92, 0.32], [-3.188, 1.841, 0.32], [-4.783, 4.602, 0.32], [-6.377, -3.682, 2.277], [-1.594, 4.602, 2.277], [-4.783, -0.92, 2.277], [-6.377, 1.841, 2.277], [-1.594, -0.92, 2.277], [-3.188, 1.841, 2.277], [-4.783, 4.602, 2.277], [-4.783, -2.761, 2.917], [-6.377, 0.0, 2.917], [-3.188, 0.0, 2.917], [-4.783, 2.761, 2.917], [0.0, 0.0, 2.917], [-1.594, 2.761, 2.917], [-3.188, 5.522, 2.917], [-4.786, -2.76, 4.88], [-6.376, -0.002, 4.889], [-3.192, -0.002, 4.874], [-4.784, 2.762, 4.887], [-0.0, 0.001, 4.886], [-1.593, 2.758, 4.878], [-3.193, 5.52, 4.88], [-6.375, -3.677, 5.504], [-1.599, 4.598, 5.493], [-4.776, -0.924, 5.504], [-6.378, 1.84, 5.501], [-1.6, -0.921, 5.492], [-3.184, 1.837, 5.492], [-4.79, 4.607, 5.502], [-1.608, -0.924, 7.454], [-3.178, 1.838, 7.456], [-1.604, 4.596, 7.462], [-4.765, -0.928, 7.481], [-4.801, 4.612, 7.478], [-6.377, -3.678, 7.481], [-6.38, 1.837, 7.497], [-6.373, -0.035, 8.036], [-4.753, 2.769, 8.042], [-0.036, 0.002, 8.05], [-3.196, 5.528, 8.074], [-1.599, 2.759, 8.092], [-4.797, -2.756, 8.126], [-3.177, 0.013, 8.11], [-3.213, 5.499, 10.026], [-4.777, 2.756, 10.036], [-6.368, -0.021, 10.043], [-0.035, -0.036, 10.052], [-1.587, 2.77, 10.055], [-3.149, 0.043, 10.066], [-6.381, 1.833, 10.302], [-4.832, -2.731, 10.148], [-1.609, 4.605, 10.653], [-4.808, 4.6, 10.668], [-6.428, -3.723, 10.727], [-4.741, -0.852, 10.729], [-1.635, -0.978, 10.79], [-3.171, 1.885, 10.8], [-4.926, 4.401, 13.258], [-1.632, 4.819, 13.266], [-1.946, -1.51, 13.246], [-0.803, 0.988, 13.27], [-3.034, 2.461, 13.264], [-4.214, -0.038, 13.299], [-2.051, -1.577, 16.303], [-5.265, -4.339, 16.4], [-2.895, 2.555, 16.306], [-6.052, -0.204, 16.413], [-4.471, 4.41, 17.424], [-7.649, 1.644, 17.445], [-3.657, 0.255, 17.429], [-6.872, -2.504, 17.436], [-1.265, 0.715, 18.848], [-4.474, -2.039, 18.829], [-2.076, 4.873, 18.84], [-5.256, 2.098, 18.836], [-2.092, -1.575, 19.942], [-5.246, -4.343, 19.942], [-2.86, 2.56, 19.921], [-6.067, -0.191, 19.938]]}, "structure_relaxed_in_r2scan": {"lattice_angstrom": [[-1.594, 8.284, 0.0], [-6.377, -5.523, 0.0], [0.236, 0.871, 36.112]], "species": ["Te", "Te", "Te", "Te", "Pt", "Pt", "Pt", "Pt", "Pt", "Pt", "Pt", "Pt", "Ga", "Ga", "Ga", "Ga", "Pt", "Ga", "N", "N", "N", "N", "N", "N", "N", "Ga", "Ga", "Ga", "Ga", "Ga", "Ga", "Ga", "N", "N", "N", "N", "N", "N", "N", "Ga", "Ga", "Ga", "Ga", "Ga", "Ga", "Ga", "N", "N", "N", "N", "N", "N", "N", "Ga", "Ga", "Ga", "Ga", "Ga", "Ga", "Ga", "N", "N", "N", "N", "N", "N", "N", "Ga", "Ga", "Ga", "Ga", "Ga", "Ga", "Ga", "N", "N", "N", "N", "N", "N", "N", "Ga", "Ga", "Ga", "Ga", "Ga", "Ga", "Ga", "N", "N", "N", "N", "N", "N", "N", "Ga", "Ga", "Ga", "Ga", "Ga", "Ga", "Ga", "N", "N", "N", "N", "N", "N", "N", "Ga", "Ga", "Ga", "Ga", "Ga", "Ga", "Ga", "N", "N", "N", "N", "N", "N", "Ga", "N", "Ga", "Ga", "Ga", "Ga", "Ga", "Ga", "Te", "Te", "Pt", "Te", "Pt", "Te", "Te", "Te", "Te", "Te", "Pt", "Pt", "Pt", "Pt", "Pt", "Pt", "Pt", "Pt", "Te", "Te", "Te", "Te"], "cartesian_positions_angstrom": [[-4.108, -0.743, -13.55], [-6.87, -3.428, -13.451], [-4.623, 3.55, -13.399], [-1.42, 6.505, -13.26], [-2.981, 1.557, -13.04], [-2.168, 4.152, -12.664], [-5.49, 1.133, -11.934], [-0.991, 0.09, -11.681], [-5.947, -1.653, -11.65], [-3.028, -2.033, -11.476], [-6.355, 3.983, -11.399], [-3.097, 1.843, -10.28], [-4.418, -0.423, -10.103], [-0.485, 2.056, -10.058], [-4.312, 4.241, -9.972], [-6.755, 1.886, -10.047], [-1.779, 4.608, -10.086], [-2.962, 6.839, -9.836], [-4.738, -0.861, -8.186], [-6.413, -3.653, -8.132], [-6.414, 1.86, -8.127], [-4.748, 4.564, -8.071], [-3.178, 1.846, -8.107], [-1.583, -0.962, -7.992], [-1.598, 4.616, -8.003], [-4.771, -2.744, -7.603], [-6.361, 0.004, -7.509], [-4.786, 2.728, -7.477], [-3.164, 0.021, -7.463], [-0.01, 0.039, -7.445], [-1.614, 2.774, -7.444], [-3.192, 5.486, -7.348], [-4.78, -2.749, -5.578], [-6.366, 0.003, -5.529], [-3.183, 0.008, -5.503], [-4.787, 2.752, -5.51], [0.007, 0.014, -5.496], [-1.596, 2.762, -5.486], [-3.191, 5.519, -5.429], [-6.362, -3.663, -4.885], [-1.578, 4.602, -4.866], [-4.777, -0.924, -4.892], [-6.375, 1.836, -4.876], [-1.592, -0.908, -4.866], [-3.191, 1.844, -4.868], [-4.807, 4.598, -4.881], [-6.377, -3.682, -2.917], [-1.594, 4.602, -2.917], [-4.783, -0.92, -2.917], [-6.377, 1.841, -2.917], [-1.594, -0.92, -2.917], [-3.188, 1.841, -2.917], [-4.783, 4.602, -2.917], [-4.783, -2.761, -2.277], [-6.377, 0.0, -2.277], [-3.188, 0.0, -2.277], [-4.783, 2.761, -2.277], [0.0, 0.0, -2.277], [-1.594, 2.761, -2.277], [-3.188, 5.522, -2.277], [-4.783, -2.761, -0.32], [-6.377, 0.0, -0.32], [-3.188, 0.0, -0.32], [-4.783, 2.761, -0.32], [0.0, 0.0, -0.32], [-1.594, 2.761, -0.32], [-3.188, 5.522, -0.32], [-6.377, -3.682, 0.32], [-1.594, 4.602, 0.32], [-4.783, -0.92, 0.32], [-6.377, 1.841, 0.32], [-1.594, -0.92, 0.32], [-3.188, 1.841, 0.32], [-4.783, 4.602, 0.32], [-6.377, -3.682, 2.277], [-1.594, 4.602, 2.277], [-4.783, -0.92, 2.277], [-6.377, 1.841, 2.277], [-1.594, -0.92, 2.277], [-3.188, 1.841, 2.277], [-4.783, 4.602, 2.277], [-4.783, -2.761, 2.917], [-6.377, 0.0, 2.917], [-3.188, 0.0, 2.917], [-4.783, 2.761, 2.917], [0.0, 0.0, 2.917], [-1.594, 2.761, 2.917], [-3.188, 5.522, 2.917], [-4.785, -2.759, 4.877], [-6.374, -0.001, 4.884], [-3.19, -0.0, 4.873], [-4.784, 2.763, 4.883], [0.001, 0.002, 4.882], [-1.59, 2.76, 4.875], [-3.192, 5.52, 4.877], [-6.374, -3.678, 5.512], [-1.598, 4.599, 5.5], [-4.776, -0.924, 5.512], [-6.378, 1.841, 5.507], [-1.599, -0.921, 5.499], [-3.183, 1.84, 5.498], [-4.791, 4.608, 5.51], [-1.606, -0.923, 7.451], [-3.177, 1.843, 7.451], [-1.6, 4.598, 7.458], [-4.766, -0.926, 7.477], [-4.8, 4.613, 7.475], [-6.374, -3.678, 7.479], [-6.378, 1.839, 7.484], [-6.372, -0.03, 8.057], [-4.753, 2.77, 8.061], [-0.034, -0.0, 8.073], [-3.195, 5.527, 8.094], [-1.595, 2.761, 8.11], [-4.795, -2.753, 8.148], [-3.174, 0.015, 8.125], [-3.209, 5.497, 10.031], [-4.772, 2.76, 10.031], [-6.366, -0.013, 10.043], [-0.037, -0.038, 10.055], [-1.582, 2.773, 10.054], [-3.151, 0.046, 10.062], [-6.377, 1.843, 10.34], [-4.825, -2.73, 10.149], [-1.606, 4.607, 10.685], [-4.805, 4.598, 10.706], [-6.426, -3.724, 10.752], [-4.737, -0.844, 10.752], [-1.646, -0.982, 10.825], [-3.166, 1.888, 10.831], [-4.915, 4.381, 13.287], [-1.649, 4.816, 13.294], [-1.941, -1.477, 13.268], [-0.787, 1.008, 13.276], [-3.042, 2.415, 13.28], [-4.235, -0.07, 13.309], [-2.055, -1.611, 16.21], [-5.284, -4.391, 16.342], [-2.919, 2.504, 16.207], [-6.082, -0.261, 16.351], [-4.469, 4.388, 17.326], [-7.668, 1.61, 17.363], [-3.662, 0.232, 17.342], [-6.902, -2.543, 17.343], [-1.264, 0.714, 18.764], [-4.472, -2.028, 18.725], [-2.067, 4.869, 18.774], [-5.251, 2.124, 18.741], [-2.084, -1.553, 19.849], [-5.239, -4.299, 19.859], [-2.842, 2.574, 19.835], [-6.03, -0.14, 19.854]]}}], "notes_on_the_results": {"notes": ["at electron barriers under 0.29 eV the Fermi level is inside r²SCAN's own conduction band, whose electrons may hold the barrier up", "the search could add or remove atoms at the chemical potentials given, as if from a reservoir, and the interface energy includes what that gained; had the two crystals been their only source, with pure elements left over, the same cells would give 1.44 J/m², or less if those elements reacted in turn"]}, "run_times": ["structure search with the learned potential PET-MAD, 2 runs (152 to 157 atoms): 813 to 955 s each on 16 vCPUs (AMD EPYC).", "r²SCAN relaxation in our DFT code (152 atoms): 501 s on 16 vCPUs (Intel Xeon).", "r²SCAN single point in our DFT code (152 atoms): 2,074 s on 16 vCPUs (Intel Xeon)."]}